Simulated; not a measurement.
{"formula": "CdGeAs2", "space_group": "I-42d", "property": "point defect", "of": {"defect": "Sb on Ge's site"}, "method": {"name": "HSE06 supercell at one k-point, with the atoms held where r²SCAN+rVV10 left them after a search in PBEsol, and corrected for its size", "program": "VASP 6.6.1, with our DFT code for the band gap and the permittivities, and pydefect 0.10.1 for the correction", "known_error": "Twenty donors' levels were 0.13 eV from measured ones on average, but the eight deeper than 0.1 eV were 0.3 off and the worst 1.2."}, "notes": ["Charges from +1 to −1 were calculated, in a supercell of 48 atoms whose images lie 11.0 Å apart. There, at one mean-value k-point, away from Γ, VASP relaxed nine defect structures with PBEsol, and then, with r²SCAN+rVV10, the best at each charge that the defect held. A relaxation stops, often at its first step in the second functional, once it is predicted to gain under 4 meV more in the first or 8 meV in the second, and that gain is counted. One that runs out of steps may have up to 50 meV left. The size correction (after Kumagai and Oba) uses a static permittivity of 15.2 to 15.7 by axis, from our DFT code's perturbation theory with r²SCAN. That functional gives this crystal a direct gap of only 0.18 eV, so the permittivity is a rough one, from a coarse k-mesh that avoids the points of high symmetry.", "A shallow level's depth isn't the hybrid's own, since the model takes its mass and permittivity from the study in r²SCAN."], "caution": "Some of these results are doubtful; see the notes after them.", "values": {"host_band_gap_eV": 0.52, "stable_charges": [1, 0], "transition_levels": [{"charges": "+1/0", "above_valence_band_eV": 0.52, "below_conduction_band_eV": 0.0, "kind": "shallow donor"}]}, "structure": {"cell": {"a": 5.957, "c": 11.236}, "sites": [["Cd", "4a", 0, 0, 0], ["Ge", "4b", 0, 0, 0.5], ["As", "8d", 0.2784, 0.25, 0.125]], "relaxed_in": "r²SCAN+rVV10", "starting_structure": "a calculated one from the Materials Project"}, "ground_state": {"method": "r²SCAN+rVV10", "program": "our DFT code", "energy_above_hull_meV_per_atom": 0, "magnetic_order": "none"}, "notes_on_the_results": {"notes": ["VASP then ran HSE06 on two of the defect's structures and on the perfect cell, with the atoms held. Those are the states that were stable in r²SCAN or might become so, and the hybrid hasn't tested any other charge. The valence-band top is the perfect cell's highest level, moved by r²SCAN's step from its k-point to the true top, and the gap of 0.5 eV is HSE06's by our DFT code.", "As the Fermi level rises through the gap, the defect's charge goes from +1 to 0. (+1/0) is shallow: no deeper state of its electron was found, and a hydrogen-like model with a calculated band mass of 0.055 free-electron masses binds it by under 0.01 eV. No negative state was found to be stable in the gap.", "Counting from the valence-band top, the study from r²SCAN+rVV10's energies, in the same gap, has (+1/0) shallow, under 0.01 eV from the conduction-band bottom by a hydrogen-like model.", "At a charge of +1, it has 4 As at 2.60 Å, where Ge had 4 As at 2.44 Å.", "With so narrow a gap in r²SCAN the bands are far from parabolic, so the band mass is rough, and so is a shallow level's depth. Only the nearest neighbours are listed, so longer bonds may be left out.", "The remaining notes are on the crystal's structure and ground state.", "In r²SCAN+rVV10, a gap as narrow as this crystal's is often half the real one, or less."]}, "run_times": {"this_property": ["Our DFT code, r²SCAN single point, 2 runs (8 atoms): 5 s (75 k-points) and 8 s (200 k-points) on 4 vCPUs (AMD EPYC).", "Our DFT code, r²SCAN single point with band energies, 4 runs (8 atoms): from 6 s (147 k-points, bands at 3 k-points) to 13 s (5×5×5 k-mesh, bands at 4 k-points) on 4 vCPUs (AMD EPYC), summing to 39 s.", "Our DFT code, HSE06 single point (8 atoms, 75 k-points): 23 s on 16 vCPUs (AMD EPYC).", "Our DFT code, HSE06 single point with band energies (8 atoms, 75 k-points, bands at 3 k-points): 57 s on 16 vCPUs (AMD EPYC).", "Our DFT code, r²SCAN DFPT permittivity and Born charges with their ground state (8 atoms, 75 k-points): 13 min on 4 vCPUs (AMD EPYC).", "Our DFT code, r²SCAN DFPT Γ-point phonons with their ground state (8 atoms, 75 k-points): 9.9 min on 16 vCPUs (AMD EPYC).", "pydefect, finite-size charge corrections, 9 runs: 2 to 3 s each on 4 vCPUs, summing to 19 s.", "Its runs, timed or not, include those on the perfect crystal, and the semilocal search for the defect's structures."]}}